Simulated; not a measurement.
{"formula": "Pd5TeSe8", "space_group": "Cm", "property": "electric field gradients and quadrupole couplings", "method": {"name": "r²SCAN", "program": "dft", "known_error": "In our tests on 74 crystals, 83 quadrupole couplings of various elements lay typically 10% from the measured ones, and within 25% four times in five, though small ones can be far off."}, "notes": ["The gradients are for atoms at rest. Vzz is the tensor's principal value of largest size. A site's number counts its element's sites in the structure's order.", "Spin–orbit coupling is left out, which can move the gradients at and beside Te. In our tests it moved some heavy elements' by next to nothing, and Bi's in Bi₂Se₃ by over half."], "caution": "Some of these results are doubtful; see the notes after them.", "values": {"sites": {"Pd1": {"Vzz_1e21_V_per_m2": null}, "Pd2": {"Vzz_1e21_V_per_m2": null}, "Pd3": {"Vzz_1e21_V_per_m2": null}, "Pd4": {"Vzz_1e21_V_per_m2": null}, "Pd5": {"Vzz_1e21_V_per_m2": null}, "Te": {"Vzz_1e21_V_per_m2": 27.2, "asymmetry": 0.09}, "Se1": {"Vzz_1e21_V_per_m2": -6.91, "asymmetry": 0.9, "Vzz_axis": "at 63° to its shortest bond (to Pd)"}, "Se2": {"Vzz_1e21_V_per_m2": -4.97, "asymmetry": 0.94, "Vzz_axis": "at 85° to its shortest bond (to Pd)"}, "Se3": {"Vzz_1e21_V_per_m2": -9.02, "asymmetry": 0.21, "Vzz_axis": "at 56° to its shortest bond (to Pd)"}, "Se4": {"Vzz_1e21_V_per_m2": -18.9, "asymmetry": 0.84, "Vzz_axis": "at 13° to its shortest bond (to Pd)"}, "Se5": {"Vzz_1e21_V_per_m2": 3.26, "asymmetry": 0.7, "Vzz_axis": "at 81° to its shortest bond (to Pd)"}, "Se6": {"Vzz_1e21_V_per_m2": -14.0, "asymmetry": 0.18, "Vzz_axis": "at 86° to its shortest bond (to Pd)"}, "Se7": {"Vzz_1e21_V_per_m2": 24.8, "asymmetry": 0.63, "Vzz_axis": "along its bonds to Pd and Te"}, "Se8": {"Vzz_1e21_V_per_m2": -9.98, "asymmetry": 0.9, "Vzz_axis": "at 78° to its shortest bond (to Pd)"}}}, "structure": {"cell": {"a": 19.533, "b": 3.711, "c": 8.765, "beta": 104.24}, "sites": [["Pd", "2a", 0, 0, 0], ["Pd", "2a", 0.037, 0, 0.3513], ["Pd", "2a", 0.3392, 0, 0.0033], ["Pd", "2a", 0.6357, 0, 0.6841], ["Pd", "2a", 0.6805, 0, 0.0382], ["Te", "2a", 0.8376, 0, 0.5973], ["Se", "2a", 0.1041, 0, 0.8741], ["Se", "2a", 0.1613, 0, 0.5131], ["Se", "2a", 0.255, 0, 0.176], ["Se", "2a", 0.4263, 0, 0.8305], ["Se", "2a", 0.5096, 0, 0.5208], ["Se", "2a", 0.5748, 0, 0.1866], ["Se", "2a", 0.7694, 0, 0.8293], ["Se", "2a", 0.9099, 0, 0.1652]], "relaxed_in": "r²SCAN", "starting_structure": "a calculated one from the Alexandria database"}, "ground_state": {"method": "r²SCAN", "program": "dft", "energy_above_hull_meV_per_atom": 103, "magnetic_order": "none"}, "notes_on_the_results": {"notes": ["In 10²¹ V/m², Vzz comes out as −1.18 (asymmetry 0.04) at Pd1, +0.78 (asymmetry 0.39) at Pd2, −1.53 (asymmetry 0.92) at Pd3, +1.51 (asymmetry 0.54) at Pd4 and −3.66 (asymmetry 0.18) at Pd5. That isn't given as a value, since it's what is left of large parts that cancel, on which our codes have disagreed.", "At Se2, a coarser mesh of k-points changes the gradient by 8%.", "By Löwdin's projections, Se4's p orbital along the axis of Vzz holds 1.53 electrons, and the two across it 1.34 each on average; Se6's p orbital along the axis of Vzz holds 1.57 electrons, and the two across it 1.41 each on average; Se7's p orbital along the axis of Vzz holds 1.22 electrons, and the two across it 1.51 each on average. These counts move charge from anions to cations, so they compare only between sites with like neighbours, and to about 0.03 electron. In our tests such counts followed large changes of a gradient, but not always those of about 10%.", "At Te, a coarser mesh of k-points may change the gradient by up to a quarter, or by 0.04 × 10²¹ V/m² where it is small.", "Where the asymmetry is near 1, Vzz's sign and axis say little."]}, "run_times": {"this_property": ["r²SCAN single point with electric field gradients, 2 runs (14 atoms): 19 s (360 k-points) and 87 s (648 k-points) on 16 vCPUs.", "r²SCAN single point (14 atoms, 360 k-points): 93 s on 16 vCPUs (Intel Xeon).", "Together these used 53 vCPU-minutes."]}}